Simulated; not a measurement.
{"formula": "Ba3Sr12In", "space_group": "P4/mmm", "property": "electric field gradients and quadrupole couplings", "method": {"name": "r²SCAN", "program": "dft", "known_error": "These runs use the DFT code's usual PAW data, as the ground state did."}, "notes": ["The gradients are for atoms at rest. Vzz is the tensor's principal value of largest size. A coupling is the size of eQVzz/h, for the isotope's tabulated quadrupole moment Q (Stone, IAEA, INDC(NDS)-0833, 2021). A site's number counts its element's sites in the structure's order.", "Spin–orbit coupling is left out, which can move the gradients at and beside In. In our tests it moved some heavy elements' by next to nothing, and Bi's in Bi₂Se₃ by over half.", "The gradients are those of the magnetic state, whose order, uneven filling of the orbitals or slight distortion can give a site a gradient or an asymmetry that the structure's symmetry forbids. Where it makes a site's atoms differ, the largest is given. An NQR line leaves out the hyperfine field of that order, which would split it."], "caution": "The crystal's structure or ground state is in some doubt; see the notes after the results.", "structure": {"cell": {"a": 5.864, "c": 25.166}, "sites": [["Ba", "1a", 0, 0, 0], ["Ba", "2g", 0, 0, 0.2684], ["Sr", "1c", 0.5, 0.5, 0], ["Sr", "1d", 0.5, 0.5, 0.5], ["Sr", "2h", 0.5, 0.5, 0.273], ["Sr", "4i", 0, 0.5, 0.1353], ["Sr", "4i", 0, 0.5, 0.404], ["In", "1b", 0, 0, 0.5]], "relaxed_in": "r²SCAN", "starting_structure": "a calculated one from the Alexandria database"}, "values": {"sites": {"Ba1": {"Vzz_1e21_V_per_m2": -3.73, "asymmetry": 0.0, "isotope": "137Ba", "quadrupole_coupling_size_MHz": 21.3, "highest_NQR_line_MHz": 10.6}, "Ba2": {"Vzz_1e21_V_per_m2": -3.02, "asymmetry": 0.0, "isotope": "137Ba", "quadrupole_coupling_size_MHz": 17.2, "highest_NQR_line_MHz": 8.61}, "Sr1": {"Vzz_1e21_V_per_m2": -3.62, "asymmetry": 0.0, "isotope": "87Sr", "quadrupole_coupling_size_MHz": 26.7, "highest_NQR_line_MHz": 4.45}, "Sr2": {"Vzz_1e21_V_per_m2": 2.59, "asymmetry": 0.0, "isotope": "87Sr", "quadrupole_coupling_size_MHz": 19.1, "highest_NQR_line_MHz": 3.18}, "Sr3": {"Vzz_1e21_V_per_m2": -3.93, "asymmetry": 0.0, "isotope": "87Sr", "quadrupole_coupling_size_MHz": 29.0, "highest_NQR_line_MHz": 4.83}, "Sr4": {"Vzz_1e21_V_per_m2": -1.89, "asymmetry": 0.44, "isotope": "87Sr", "quadrupole_coupling_size_MHz": 14.0, "highest_NQR_line_MHz": 2.29}, "Sr5": {"Vzz_1e21_V_per_m2": 2.1, "asymmetry": 0.07, "isotope": "87Sr", "quadrupole_coupling_size_MHz": 15.5, "highest_NQR_line_MHz": 2.58}, "In": {"Vzz_1e21_V_per_m2": 8.8, "asymmetry": 0.0, "Vzz_axis": "along c", "isotope": "115In", "quadrupole_coupling_size_MHz": 164, "highest_NQR_line_MHz": 27.4}}}, "ground_state": {"method": "r²SCAN", "program": "dft", "energy_above_hull_meV_per_atom": null, "magnetic_order": "antiferromagnetic"}, "notes_on_the_results": {"notes": ["At Ba1, Ba2, Sr1, Sr2, Sr3, Sr4 and Sr5, a coarser mesh of k-points may change the gradient by up to a quarter, or by 0.04 × 10²¹ V/m² where it is small.", "The remaining notes are on the crystal's structure and ground state.", "DFT often gives a metal weak moments that the real one lacks, so this one's may not be real.", "We don't give the energy above the hull, which is in doubt."]}, "run_times": {"this_property": ["r²SCAN single point with electric field gradients (32 atoms, 81 k-points, spin-polarised): 4.0 min on 16 vCPUs (Intel Xeon).", "r²SCAN single point with electric field gradients on a coarser k-mesh as a check (32 atoms, 49 k-points, spin-polarised): 1.9 min on 16 vCPUs (Intel Xeon).", "Together these used 94 vCPU-minutes."]}}